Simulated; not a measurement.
{"formula": "KGa2UCl8", "space_group": "P2/m", "property": "magnetic ground state among collinear orders", "method": {"name": "r²SCAN+rVV10", "program": "dft", "known_error": "On compounds of Ce, Yb and the actinides in our tests, it told rightly whether a magnet has a net moment or is an antiferromagnet in 29 of 41, and gave moments to 30 of 43 that have no magnetic order. Its competing phases and elements may have used any of our builds. Put on one zero, their energies agreed within 0.13 meV per atom in nine of ten, but about one magnetic run in fifty ended in another state."}, "notes": ["The moments are spins alone, and a site's is that within a sphere whose radius is about 0.4 of its atom's shortest bond.", "A label such as Cl2 counts that element's sites, in the structure's order.", "The values with spin–orbit coupling rest on a further run, with no atom moved and the spins started along c. All the others leave it out. A small change in an actinide's spin doesn't show that the coupling matters little.", "A partly filled 5f shell has several states in r²SCAN, and a calculation can end in one that is up to 0.1 eV per atom above the lowest, with another gap and another ranking of the magnetic orders. In our tests against measurement, r²SCAN bound uranium's fluorides and chlorides too strongly, by 0.06 to 0.24 eV per atom, and most at its highest valences.", "The moments on uranium are the spins alone, without the orbital moment, which opposes the spin and is usually as large or larger. The real moments on uranium, and their order, may be quite different, or they may vanish.", "r²SCAN puts the filled 5f levels of uranium too high and the empty ones too low, so the real gap may be much wider than r²SCAN's, as it was by 1.5 to 2 eV in our tests of three dioxides.", "With spin–orbit coupling a gap in r²SCAN+rVV10 is usually too narrow, so it needn't be nearer the real one than the gap without."], "caution": "Some of these results are doubtful; see the notes after them.", "values": {"magnetic_order": "antiferromagnetic", "kind_of_order_is_decided_in_this_method": false, "net_moment_μB_per_formula_unit": 0.0, "site_moments_μB": {"U": [1.12, -1.12], "Cl2": [0.04, -0.04], "Cl3": [0.03, -0.03]}, "with_spin_orbit": {"sizes_of_spin_moments_μB": {"U": 1.02}}, "without_it_on_the_same_k_points": {"sizes_of_spin_moments_μB": {"U": 1.12}}, "list_of_orders": [{"order": "the ground state's order (spins opposed in all of the U–U pairs at 6.26 Å, none at 6.94 Å and none at 8.83 Å)", "energy_meV_per_magnetic_atom": -0.8}, {"order": "spins opposed in all of the U–U pairs at 6.26 Å, none at 6.94 Å and all at 8.83 Å", "energy_meV_per_magnetic_atom": -0.8}, {"order": "spins opposed in none of the U–U pairs at 6.26 Å, all at 6.94 Å and all at 8.83 Å", "energy_meV_per_magnetic_atom": -0.7}, {"order": "spins opposed in none of the U–U pairs at 6.26 Å, all at 6.94 Å and none at 8.83 Å", "energy_meV_per_magnetic_atom": -0.7}, {"order": "parallel spins", "energy_meV_per_magnetic_atom": 0}]}, "structure": {"cell": {"a": 6.94, "b": 8.833, "c": 6.256, "beta": 95.21}, "sites": [["K", "1a", 0, 0, 0], ["Ga", "2l", 0.5, 0.2176, 0.5], ["U", "1b", 0, 0.5, 0], ["Cl", "2m", 0.2542, 0, 0.4256], ["Cl", "2n", 0.1967, 0.5, 0.3548], ["Cl", "4o", 0.2255, 0.2939, 0.8805]], "relaxed_in": "r²SCAN+rVV10", "starting_structure": "a calculated one from the Alexandria database"}, "ground_state": {"method": "r²SCAN+rVV10", "program": "dft", "energy_above_hull_meV_per_atom": 213}, "notes_on_the_results": {"notes": ["By their coarse meshes of k-points, the list's energies can be several meV off.", "The lowest orders that were compared lie within 1 meV per magnetic atom of each other, so in this method the crystal would order only below about 10 K, if at all, unless other pairs of spins couple more strongly.", "The crystal's relaxation moved far from the starting structure.", "The magnetic order is undecided, since the lowest states are too close to rank with confidence. One of them has a net moment of 1.0 μB per formula unit, and the values are for another. Spins are opposed in all of the U–U pairs at 6.26 Å and in none at 6.94 Å. The spins form alternating (001) layers, 6.2 Å apart. With its spins parallel, the net moment is 1.00 μB per formula unit, which counts the spin outside the spheres too.", "This is the lowest state found from 13 collinear starts. The list's distances and energies, per U, are from rougher runs with fewer k-points, on the structure relaxed from parallel spins. With the full k-points, and relaxed only where that promised a gain, this state lies 0.8 meV per U below parallel spins. Relaxing this order promised next to no gain, so its structure is the one to which the parallel start relaxed. The gap depends on the order: in r²SCAN+rVV10 and on the same k-points, another state, with a net moment of 1.0 μB per formula unit, has a gap that is 0.09 eV narrower. The list leaves out further states, from −0.4 up."]}}